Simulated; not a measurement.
{"formula": "BaAu2SnSeS3", "space_group": "P1", "property": "band gap", "method": {"name": "HSE06, without phonons or spin–orbit coupling, but for the values that name the coupling", "program": "dft", "known_error": "In our tests on 150 semiconductors to which it gave 1 to 4 eV, HSE06 missed the measured gap by 0.3 eV on average, and was up to about 1 eV too narrow in ionic ones."}, "notes": ["The change that spin–orbit coupling makes to the gap is from HSE06 made self-consistent with it.", "In our tests on 16 gaps under 4 eV, HSE06 with the coupling was 0.2 eV narrower than measured on average, and it can be 1 eV narrower in an ionic crystal.", "Coordinates of k are in the reciprocal axes of the conventional cell."], "values": {"band_gap_eV": 1.47, "gap_type": "indirect", "valence_top_at": "zone-boundary point k = (0.5, −0.5, 0.5)", "conduction_bottom_at": "Γ", "least_direct_gap_eV": 1.73, "least_direct_gap_at": "zone-boundary point k = (0.5, −0.5, 0.5)", "band_gap_with_spin_orbit_eV": 1.42, "least_direct_gap_with_spin_orbit_eV": 1.69}, "structure": {"cell": {"a": 6.552, "b": 6.53, "c": 6.57, "alpha": 119.42, "beta": 102.71, "gamma": 105.9}, "sites": [["Ba", "1a", 0, 0, 0], ["Au", "1a", 0.3228, 0.504, 0.8239], ["Au", "1a", 0.6934, 0.4989, 0.1655], ["Sn", "1a", 0.5023, 0.0072, 0.497], ["Se", "1a", 0.5038, 0.6004, 0.4594], ["S", "1a", 0.1531, 0.0456, 0.5383], ["S", "1a", 0.496, 0.9617, 0.1053], ["S", "1a", 0.8568, 0.3851, 0.8709]], "relaxed_in": "r²SCAN+rVV10", "starting_structure": "a calculated one from the Open Quantum Materials Database"}, "ground_state": {"method": "r²SCAN+rVV10", "program": "dft", "energy_above_hull_meV_per_atom": 32, "band_gap_eV": 0.97, "band_gap_with_spin_orbit_eV": 0.93, "magnetic_order": "none"}, "run_times": {"this_property": ["HSE06 single point with band energies, 2 runs (8 atoms): 19 s (3×3×3 k-mesh, bands at 1 k-point) and 42 s (4×4×4 k-mesh, bands at 2 k-points) on 16 vCPUs (AMD EPYC).", "HSE06+SOC single point with band energies (8 atoms, 3×3×3 k-mesh, bands at 1 k-point): 2.5 min on 16 vCPUs (AMD EPYC).", "Together these used 55 vCPU-minutes."]}}